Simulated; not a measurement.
{"material": "amorphous Hf₉₃Al₇ oxynitride with 31% N", "nominal_atomic_percent": {"Al": 2.59, "Hf": 34.43, "N": 19.52, "O": 43.46}, "how_its_cells_were_made": "The learned potential PET-MAD-S 1.6 cooled 6 melts of about 99 atoms (starting temperature 4200 to 4500 K) at 93 to 99 K/ps, with its pressure corrected to DFT's, to 45% of their starting temperature, and then to 300 K in a few ps. VASP, in r²SCAN+rVV10 without spin, then relaxed each glass's atoms and volume at 0 K. Springs kept the hot anions from pairing. So fast a quench leaves more disorder than a real glass has, and the composition may really crystallise or unmix.", "cell": "Number 3 of 6. One cell's values scatter about the glass's.", "atoms_in_the_cell": {"Al": 3, "Hf": 33, "N": 19, "O": 42}, "structure": {"method": "A learned potential's quench, last relaxed in r²SCAN+rVV10 by our DFT code.", "cubic_cell_side_angstrom": 10.563, "positions_angstrom": {"Al": [[2.53, 1.6, 8.7], [9.87, 4.61, 2.16], [1.04, 7.65, 9.57]], "Hf": [[5.31, 8.56, 2.3], [3.0, 5.55, 6.45], [6.87, 9.68, 8.18], [5.28, 2.82, 8.13], [0.43, 1.96, 1.23], [3.42, 3.53, 0.59], [0.15, 3.79, 6.42], [7.97, 9.02, 5.12], [5.82, 0.86, 4.85], [3.53, 9.02, 7.44], [8.92, 1.55, 3.97], [7.5, 3.76, 5.84], [0.67, 4.51, 9.49], [8.27, 9.65, 2.06], [0.05, 10.16, 6.94], [5.23, 3.83, 3.61], [2.61, 6.43, 1.68], [5.96, 1.1, 0.22], [2.08, 4.0, 3.62], [10.4, 6.68, 4.58], [4.91, 6.6, 9.31], [7.47, 6.28, 3.14], [2.49, 1.29, 5.67], [8.4, 2.16, 8.86], [9.5, 10.04, 9.97], [8.59, 7.07, 0.06], [0.9, 9.44, 2.28], [5.75, 6.86, 5.78], [3.04, 8.94, 4.5], [9.02, 6.91, 7.49], [3.25, 9.25, 10.48], [6.85, 4.54, 0.42], [3.45, 0.9, 2.41]], "N": [[3.66, 7.48, 5.98], [9.93, 0.3, 2.22], [7.07, 2.56, 4.06], [1.29, 2.73, 5.04], [3.63, 4.76, 2.38], [9.28, 5.34, 6.3], [5.15, 8.59, 8.64], [10.22, 6.41, 9.35], [8.51, 5.48, 1.26], [7.61, 10.4, 0.26], [6.3, 7.86, 4.11], [6.36, 1.14, 8.7], [4.67, 10.19, 1.04], [2.08, 0.0, 3.66], [6.46, 5.21, 4.79], [1.69, 8.1, 0.71], [7.29, 7.77, 6.73], [7.36, 10.5, 3.62], [2.21, 2.57, 2.06]], "O": [[3.72, 4.48, 4.98], [1.21, 8.0, 3.76], [7.24, 3.66, 7.98], [1.27, 5.43, 5.24], [0.35, 9.11, 8.74], [1.95, 0.13, 0.96], [9.94, 2.91, 2.81], [8.97, 7.96, 3.58], [9.98, 8.07, 6.18], [5.02, 4.48, 9.99], [1.13, 1.26, 7.39], [9.72, 8.57, 0.88], [4.15, 10.38, 6.01], [4.17, 2.02, 9.8], [7.47, 2.7, 0.07], [2.87, 10.4, 8.86], [6.9, 6.23, 9.72], [3.64, 7.7, 2.97], [9.96, 1.4, 10.09], [9.53, 10.5, 5.28], [6.16, 5.02, 2.19], [1.68, 4.62, 7.68], [2.68, 7.57, 8.78], [9.15, 2.57, 5.8], [9.95, 3.42, 8.34], [7.12, 7.85, 1.55], [9.18, 5.33, 3.71], [8.89, 0.25, 8.08], [4.76, 5.51, 7.52], [1.82, 9.62, 6.19], [6.82, 10.34, 6.25], [1.78, 2.69, 9.91], [4.36, 7.38, 0.57], [0.92, 5.45, 2.61], [4.68, 10.04, 3.61], [8.32, 8.46, 9.05], [5.82, 2.53, 6.21], [4.08, 1.99, 4.18], [10.45, 3.86, 0.63], [5.05, 2.44, 1.67], [3.45, 2.27, 7.31], [2.38, 5.28, 10.52]]}}, "density": {"method": "The volume that VASP's r²SCAN+rVV10 gave after the learned potential's quench.", "known_error": "It was 4% from the measured density (root mean square) in 45 oxide glasses and dense films.", "g_per_cm3": 9.73}, "thermal_conductivity": {"method": "Calculated by the harmonic theory of Allen and Feldman, in r²SCAN+rVV10 without spin, by our plane-wave PAW DFT code. That relaxed the cell's atoms again at its volume, to 0.003 eV/Å, and found its force constants by perturbation theory, at 500 eV and Γ. They were interpolated to 4×4×4 wavevectors, with the long-ranged forces of the Born charges. A mode's diffusivity sums its couplings to the others by the heat flux, and we gave that sum's delta function a Gaussian's standard deviation of 1.2 meV, which is four spacings of the lower half of the modes. The modes have Bose–Einstein statistics, and the structure is frozen at every temperature. Anharmonicity, the long free paths of sound waves, any electrons' heat and a film's interfaces are left out.", "known_error": "It usually reads low, and it failed its check on films. For about 55 bulk oxide glasses at room temperature, it gave a median 0.8 of the measured value, and 0.65 to 1.1 for eight in ten. About a quarter of those were measured as diffusivities, which we multiplied by our own heat capacities. For 19 oxide and nitride films the median was 0.8 too, but that range was 0.5 to 1.6, and it predicted the changes between one laboratory's films no better than assuming none. In–Zn and In–Ga–Zn oxides read 0.45 to 0.75, and no oxide of Hf or Zr could be checked. Other temperatures are nearly unchecked, and the cold values can be much lower still, as Si₃N₄'s was at 100 K.", "at_300_k_w_per_m_k": 0.839, "along_x_y_and_z_at_300_k_w_per_m_k": [0.852, 0.803, 0.863], "by_temperature_w_per_m_k": {"100 K": 0.402, "150 K": 0.557, "200 K": 0.68, "250 K": 0.772, "300 K": 0.839, "400 K": 0.925, "500 K": 0.973, "600 K": 1.0}}, "dielectric_response": {"method": "Perturbation theory in r²SCAN+rVV10 by our DFT code, on a shifted 2×2×2 mesh, with the ions' part from the harmonic modes at Γ. One soft mode can dominate that part in a cell.", "known_error": "These weren't themselves checked against measurements. In 356 oxide cells both constants were a median 2% above those of a method in VASP, whose static constant erred by about 25% against measured oxides. That one was 1.6 to 1.8 times too high for five of nine films with much La or Zr, and only 0.4 to 0.6 of the four highest measured constants, those of Nb₂O₅, SrTa₂O₆, LaLuO₃ and a bismuth borate.", "electronic_dielectric_constant": 5.36, "static_dielectric_constant": 23.3, "mean_born_charges_e": {"Al": 3.18, "Hf": 4.9, "N": -3.24, "O": -2.61}}, "run_times": ["r²SCAN+rVV10 relaxation, perturbation theory with a field and Allen–Feldman sums in our DFT code (97 atoms): 540 s on 16 vCPUs (AMD EPYC)."]}